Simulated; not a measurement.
{"formula": "BaPtBi2", "space_group": "Cmmm", "property": "plasma frequency and Fermi velocity", "method": {"name": "r²SCAN+rVV10", "program": "The DFT code and BoltzTraP2 26.3.1", "known_error": "In our tests on 28 metals, its plasma frequencies missed the measured ones by 13% in the median and were mostly too high, most of all in the magnets Fe and FeSn, at 1.7 and 2.6 times the measured."}, "notes": ["BoltzTraP2 interpolated the bands from 13671 irreducible k-points. The sums over the Fermi surface are at 300 K, without spin–orbit coupling. The plasma frequency is Drude's, unscreened. All electrons are taken to have one mean free path λ, which isn't calculated. Correlations that make electrons heavier are left out."], "caution": "Some of these results are doubtful; see the notes after them.", "structure": {"cell": {"a": 6.278, "b": 8.891, "c": 4.395}, "sites": [["Ba", "2a", 0, 0, 0], ["Pt", "2b", 0.5, 0, 0], ["Bi", "4j", 0, 0.3099, 0.5]], "relaxed_in": "r²SCAN+rVV10", "starting_structure": "a calculated one from the Alexandria database"}, "values": {"plasma_frequency_eV": 2.73, "rms_fermi_velocity_1e5_m_per_s": 7.84, "resistivity_times_mean_free_path_1e-16_ohm_m2": 54.4, "lowest_plasma_frequency_eV": 2.34, "highest_plasma_frequency_eV": 3.31, "resistivity_times_mean_free_path_along_best_axis_1e-16_ohm_m2": 37.8, "resistivity_times_mean_free_path_along_worst_axis_1e-16_ohm_m2": 75.0}, "ground_state": {"method": "r²SCAN+rVV10", "program": "dft", "energy_above_hull_meV_per_atom": 12, "magnetic_order": "none"}, "notes_on_the_results": {"notes": ["The plasma frequency is 3.31 eV along a, 2.42 along b and 2.34 along c, with a root mean square of 2.73. On their own k-mesh, these sums have 0.14 states per eV and atom at the Fermi level.", "The resistivity times λ is 37.8 × 10⁻¹⁶ Ω m² along a, 65.2 along b and 75.0 along c, with a harmonic mean of 54.4.", "These figures aren't quite converged: between the two densest k-meshes that were used, the lowest, the middle and the highest plasma frequency differ by 0.00, 0.00 and 0.17 eV, and their root mean square by 2%.", "The remaining notes are on the crystal's structure and ground state.", "The crystal lies 12 meV per atom above another structure of this formula, one built by analogy with a form of BaPtAs₂, in space group Cmcm."]}, "run_times": {"this_property": ["r²SCAN+rVV10 single point with band energies (4 atoms, 441 k-points, bands at 115 k-points): 23 s on 4 vCPUs (Intel Xeon).", "r²SCAN+rVV10 single point with band energies, 15 runs (4 atoms, 441 k-points): from 5 s (bands at 320 k-points) to 28 s (bands at 2,734 k-points) on 16 vCPUs, summing to 3.6 min.", "BoltzTraP2, band interpolation and Boltzmann transport, 4 runs (4 atoms, 3 bands): from 8 s (283 irreducible k-points) to 17 s (1,793 irreducible k-points) on 4 vCPUs (Intel Xeon), summing to 45 s.", "BoltzTraP2, band interpolation and Boltzmann transport, 2 runs (4 atoms, 3 bands): 88 s (4,950 irreducible k-points) and 14 min (13,671 irreducible k-points) on 32 vCPUs (AMD EPYC).", "Together these used 9.1 vCPU-hours."]}}